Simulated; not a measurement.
{"formula": "Tl2Fe(CO3)2", "space_group": "C2/m", "property": "Bader charges", "method": {"name": "r²SCAN+U+rVV10 (U = 2.5 eV on Fe), with Bader's analysis of the density", "program": "our DFT code", "known_error": "In our tests on over 100 crystals, our DFT code's and VASP's mean charges of an element differed by 0.01 e in the median, and by about 0.3 e at most, in perchlorates, where our DFT code's match a calculation with all the electrons."}, "notes": ["A Bader charge is not an oxidation state: in a salt it's usually smaller, and in an alloy it also counts how the atoms share the space.", "Our own script averages the atoms' charges, and gives any maximum of the density on a bond between two like atoms of a non-metal or metalloid to those atoms.", "The values leave out spin–orbit coupling.", "The remaining notes are on the crystal's structure and ground state.", "In our tests on oxides, the gap in r²SCAN with a U missed measured ones by 0.5 eV on average, and was about as often too wide as too narrow.", "With spin–orbit coupling a gap in r²SCAN+U+rVV10 is usually too narrow, so it needn't be nearer the real one than the gap without.", "r²SCAN+U+rVV10 can choose the wrong magnetic order, or give one to a crystal that really has none.", "With a U, an order of the d orbitals can distort a crystal far more than it really does."], "structure": {"cell": {"a": 9.009, "b": 5.204, "c": 7.052, "beta": 116.11}, "sites": [["Tl", "4i", 0.2122, 0, 0.6344], ["Fe", "2a", 0, 0, 0], ["C", "4i", 0.3937, 0, 0.1895], ["O", "4i", 0.2531, 0, 0.1973], ["O", "8j", 0.034, 0.2855, 0.8057]], "relaxed_in": "r²SCAN+U+rVV10 (U = 2.5 eV on Fe)", "starting_structure": "a calculated one from the Alexandria database"}, "values": {"mean_charges_e": {"Tl": 0.8, "Fe": 1.59, "C": 2.34, "O": -1.31}, "mean_basin_volumes_Å3": {"Tl": 25.5, "Fe": 9.3, "C": 3.4, "O": 13.6}}, "ground_state": {"method": "r²SCAN+U+rVV10", "program": "our DFT code", "energy_above_hull_meV_per_atom": 20, "magnetic_order": "antiferromagnetic"}, "notes_on_the_results": {"notes": ["The remaining notes are on the crystal's structure and ground state.", "The crystal's relaxation began in space group R-3m with 11 atoms in the primitive cell, and didn't keep that symmetry."]}, "run_times": {"this_property": ["Our DFT code, r²SCAN+U+rVV10 single point with Bader charges (22 atoms, 144 k-points, spin-polarised): 3.0 min on 16 vCPUs (Intel Xeon)."]}}